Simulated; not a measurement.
{"formula": "YbCdP2O7", "space_group": "P-1", "property": "relaxed structure and formation energy", "method": {"name": "r²SCAN", "program": "dft", "known_error": "On oxides and halides in our tests, it missed measured formation enthalpies by 0.07 eV per atom and volumes by 1% on average. Its competing phases and elements may have used any of our builds. Put on one zero, their energies agreed within 0.13 meV per atom in nine of ten, but about one magnetic run in fifty ended in another state."}, "notes": ["The values with spin–orbit coupling rest on a further run, with no atom moved and the spins started along c. All the others leave it out.", "The hull is built from a list of measured and predicted phases of these elements, in the same method. Most of those were relaxed by a learned potential and then loosely by DFT, which in a few left the potential's cell as it was.", "A label such as P1 counts that element's sites, in the structure's order.", "The formation energy is relative to fcc Yb, hcp Cd, black P (measured enthalpies usually start from red P or else from white P, which lies higher) and O₂ molecules.", "Our list of phases has no other structure of this formula, so none was compared.", "r²SCAN binds trivalent Yb too weakly, by about 0.6 eV for each Yb atom beyond its usual error, and divalent YbCl₂ by 0.4, in our tests against measurement.", "r²SCAN can give a metal moments that are too large, or that the real one lacks, and can choose the wrong order."], "caution": "Some of these results are doubtful; see the notes after them.", "values": {"formation_energy_eV_per_atom": -2.54, "energy_above_hull_meV_per_atom": 56, "cohesive_energy_eV_per_atom": 5.24, "band_gap_eV": 0.0, "states_at_fermi_level_per_eV_per_atom": null, "unenhanced_sommerfeld_coefficient_mJ_per_K2_per_mol_of_atoms": null, "density_g_per_cm3": 5.69, "volume_Å3_per_atom": 12.19, "magnetic_order": "ferromagnetic", "kind_of_order_is_decided_in_this_method": false, "net_moment_μB_per_formula_unit": 0.13, "formation_energy_with_spin_orbit_eV_per_atom": -2.535, "band_gap_with_spin_orbit_eV": 0.0, "states_at_fermi_level_with_spin_orbit_per_eV_per_atom": null, "dimensions_of_bonding": 3, "is_polar": false, "nearest_neighbours_Å": {"P–O": 1.51, "Cd–O": 2.28, "Yb–O": 2.36}, "neighbours": {"Yb": "8 O at 2.36 to 2.76 Å", "Cd": "6 O at 2.28 to 2.41 Å [CdO₆ octahedron, angles 73 to 107°]", "P1 and P2": "4 O at 1.51 to 1.63 Å", "O1": "1 P at 1.53 Å, 1 Cd at 2.37 Å and 2 Yb at 2.52 and 2.76 Å", "O2": "1 P at 1.51 Å and 2 Yb at 2.40 and 2.48 Å", "O3, O6 and O7": "1 P at 1.51 to 1.53 Å, 1 Cd at 2.28 to 2.32 Å and 1 Yb at 2.36 to 2.53 Å", "O4": "2 P at 1.59 and 1.63 Å (132° apart)", "O5": "1 P at 1.55 Å, 2 Cd at 2.35 and 2.41 Å and 1 Yb at 2.60 Å"}, "shortest_distances_of_other_pairs_Å": {"Cd–Cd": 3.49, "Yb–Yb": 3.73, "Yb–Cd": 3.77}, "lowest_mixture_of_other_formulas": [{"formula": "YbPO4", "space_group": "I4_1/amd", "share_of_atoms": 0.545, "formation_energy_eV_per_atom": -3.079, "structure_is_from": "the Materials Project"}, {"formula": "Cd2P2O7", "space_group": "P-1", "share_of_atoms": 0.429, "formation_energy_eV_per_atom": -2.128, "structure_is_from": "the Materials Project"}, {"formula": "Cd3P2", "space_group": "P4_2/nmc", "share_of_atoms": 0.016, "formation_energy_eV_per_atom": -0.15, "structure_is_from": "the Materials Project"}, {"formula": "CdP2", "space_group": "P4_12_12", "share_of_atoms": 0.01, "formation_energy_eV_per_atom": -0.203, "structure_is_from": "the Materials Project"}], "energy_above_that_mixture_meV_per_atom": 56}, "structure": {"cell": {"a": 6.691, "b": 6.689, "c": 6.578, "alpha": 66.19, "beta": 88.37, "gamma": 84.83}, "sites": [["Yb", "2i", 0.1177, 0.2466, 0.3013], ["Cd", "2i", 0.3558, 0.3876, 0.7383], ["P", "2i", 0.1426, 0.7427, 0.2201], ["P", "2i", 0.3681, 0.8683, 0.8028], ["O", "2i", 0.0192, 0.356, 0.8623], ["O", "2i", 0.0639, 0.8826, 0.3411], ["O", "2i", 0.2446, 0.7149, 0.752], ["O", "2i", 0.2586, 0.904, 0.0117], ["O", "2i", 0.298, 0.5515, 0.3528], ["O", "2i", 0.3619, 0.1004, 0.6247], ["O", "2i", 0.4214, 0.2355, 0.1133]], "relaxed_in": "r²SCAN", "before_relaxation": {"source": "a guess, made by putting other elements into another crystal's structure, and relaxing or resizing it with learned potentials", "space_group": "P-1", "cell": {"a": 6.682, "b": 6.711, "c": 6.734, "alpha": 65.86, "beta": 87.35, "gamma": 84.12}, "sites": [["Yb", "2i", 0.1302, 0.2404, 0.3256], ["Cd", "2i", 0.3526, 0.3869, 0.7481], ["P", "2i", 0.1513, 0.741, 0.2348], ["P", "2i", 0.3596, 0.8652, 0.8084], ["O", "2i", 0.0119, 0.3752, 0.8169], ["O", "2i", 0.0742, 0.8904, 0.3445], ["O", "2i", 0.2348, 0.7152, 0.7588], ["O", "2i", 0.2517, 0.8986, 0.0162], ["O", "2i", 0.3146, 0.5599, 0.3617], ["O", "2i", 0.3521, 0.0985, 0.635], ["O", "2i", 0.4279, 0.2363, 0.1195]]}}, "notes_on_the_results": {"notes": ["DFT reaches this structure both by itself and after a learned potential has taken the relaxation's first steps. No distortion of lower symmetry was looked for, except any that an order of spins or orbitals brings, so the crystal may be unstable against one.", "Through its 8 O, Yb shares edges with 2 Yb, 3 Cd and 1 P, and corners with 1 Cd and 6 P. Through its 6 O, Cd shares edges with 3 Yb and 1 Cd, and corners with 1 Yb and 6 P. Through its 4 O, P1 shares an edge with 1 Yb, and corners with 3 Yb, 3 Cd and 1 P (P–O–P 132°). Through its 4 O, P2 shares corners with 3 Yb, 3 Cd and 1 P (P–O–P 132°).", "The magnetic order is undecided, since no order with opposed spins was tried.", "It has no gap, as the valence and conduction bands overlap, by at least 0.26 eV. r²SCAN puts ytterbium's filled 4f states too high, which often closes a gap, and then makes its magnetic order unreliable. In that functional the crystal's electrons nearly fill whole bands, so the real one may well be a semiconductor.", "Its moment on Yb probably comes from its 4f states lying too high, since divalent Yb has none.", "No value is given for the states at the Fermi level or the Sommerfeld coefficient, since the states vary too steeply with energy there for an average to describe them."]}, "run_times": {"relaxation_and_ground_state": ["The learned potential PET-MAD, first guess at the structure, which DFT may not use (22 atoms): 14 s on 4 vCPUs (AMD EPYC).", "r²SCAN single point, 7 runs (22 atoms): from 23 s (48 k-points, spin-polarised) to 3.3 min (384 k-points, spin-polarised) on 16 vCPUs (Intel Xeon), summing to 6.7 min.", "r²SCAN relaxation, 3 runs (22 atoms): from 42 s (150 k-points, 3 steps) to 3.1 min (150 k-points, spin-polarised, 7 steps) on 16 vCPUs (Intel Xeon), summing to 4.5 min.", "r²SCAN single point with band energies (22 atoms, 384 k-points, bands at 454 k-points, spin-polarised): 2.6 min on 16 vCPUs (Intel Xeon).", "r²SCAN single point with density of states (22 atoms, 80 k-points, 640-point k-mesh for the density of states, spin-polarised): 46 s on 16 vCPUs (Intel Xeon).", "r²SCAN+SOC single point with density of states (22 atoms, 80 k-points, 640-point k-mesh for the density of states): 6.7 min on 16 vCPUs (Intel Xeon).", "Together these used 5.7 vCPU-hours."]}}